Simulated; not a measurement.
{"formula": "BaSb2F12", "space_group": "P-1", "property": "Bader charges", "method": {"name": "r²SCAN+rVV10, with Bader's analysis of the density", "program": "our DFT code", "known_error": "In our tests on over 100 crystals, our DFT code's and VASP's mean charges of an element differed by 0.01 e in the median, and by about 0.3 e at most, in perchlorates, where our DFT code's match a calculation with all the electrons."}, "notes": ["Sites are numbered by element in the order of the structure's list, and are given only where an element's atoms differ by 0.05 e or more.", "A Bader charge is not an oxidation state: in a salt it's usually smaller, and in an alloy it also counts how the atoms share the space.", "Our own script averages the atoms' charges, and gives any maximum of the density on a bond between two like atoms of a non-metal or metalloid to those atoms.", "The values leave out spin–orbit coupling.", "The remaining notes are on the crystal's structure and ground state.", "The gap of a halide in r²SCAN+rVV10 is typically 25 to 35% too narrow, by our tests."], "structure": {"cell": {"a": 4.916, "b": 4.923, "c": 8.864, "alpha": 101.96, "beta": 91.98, "gamma": 96.95}, "sites": [["Ba", "1a", 0, 0, 0], ["Sb", "2i", 0.4023, 0.3105, 0.7181], ["F", "2i", 0.1253, 0.4637, 0.8501], ["F", "2i", 0.1724, 0.9656, 0.7027], ["F", "2i", 0.2405, 0.4017, 0.547], ["F", "2i", 0.3116, 0.8524, 0.3812], ["F", "2i", 0.3781, 0.336, 0.2176], ["F", "2i", 0.4593, 0.7797, 0.092]], "relaxed_in": "r²SCAN+rVV10", "starting_structure": "a calculated one from the Alexandria database"}, "values": {"mean_charges_e": {"Ba": 1.79, "Sb": 3.39, "F": -0.72}, "charges_of_unlike_sites_e": {"F1": -0.75, "F2": -0.71, "F3": -0.67, "F4": -0.69, "F5": -0.72, "F6": -0.75}, "mean_basin_volumes_Å3": {"Ba": 22.9, "Sb": 8.2, "F": 14.0}}, "ground_state": {"method": "r²SCAN+rVV10", "program": "our DFT code", "energy_above_hull_meV_per_atom": 0, "magnetic_order": "none"}, "notes_on_the_results": {"notes": ["The remaining notes are on the crystal's structure and ground state.", "The crystal's relaxation began in space group P1 with 15 atoms in the primitive cell, and ended within 0.03 Å of the higher symmetry of space group P-1."]}, "run_times": {"this_property": ["Our DFT code, r²SCAN+rVV10 single point with Bader charges (15 atoms, 192 k-points): 16 s on 16 vCPUs (AMD EPYC)."]}}